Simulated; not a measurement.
{"formula": "RbLiCuF6", "space_group": "Imma", "property": "altermagnetism and spin splitting", "method": {"name": "r²SCAN", "program": "dft", "known_error": "Its classing of a given order agreed with a second analysis for all 137 antiferromagnets in our tests, so it is as sure as the calculated order and structure."}, "notes": ["The remaining notes are on the crystal's structure and ground state.", "r²SCAN can choose the wrong magnetic order, or give one to a crystal that really has none."], "caution": "The crystal's structure or ground state is in some doubt; see the notes after the results.", "values": {"is_altermagnet": false, "largest_spin_moment_within_a_sphere_μB": 0.61, "best_other_order_less_best_altermagnet_meV_per_magnetic_atom": -3.1}, "structure": {"cell": {"a": 6.676, "b": 7.315, "c": 10.128}, "sites": [["Rb", "4e", 0, 0.25, 0.5999], ["Li", "4c", 0.25, 0.25, 0.25], ["Cu", "4a", 0, 0, 0], ["F", "4e", 0, 0.25, 0.3293], ["F", "4e", 0, 0.25, 0.9416], ["F", "16j", 0.193, 0.0437, 0.1179]], "relaxed_in": "r²SCAN", "starting_structure": "a calculated one from the Alexandria database"}, "ground_state": {"method": "r²SCAN", "program": "dft", "energy_above_hull_meV_per_atom": 58, "magnetic_order": "antiferromagnetic"}, "notes_on_the_results": {"notes": ["In the calculated order, spins are opposed in all of the Cu–Cu pairs at 3.66 Å. The real crystal's pattern can be another.", "It isn't an altermagnet, since a translation takes one spin's atoms to the other's, which makes the two spins' bands the same at every k-point. Of the orders that were searched, the best altermagnet lies 3.1 meV per Cu higher. That compares the best order of each sort on the structure and k-points of the search's rougher runs, and so leaves out what each gains by relaxing.", "The remaining notes are on the crystal's structure and ground state.", "Started from a learned potential's guess instead, DFT relaxes the crystal into another form, with space group C2/m and 13.54 Å³ per atom, which is 4 meV per atom lower.", "Without a U, the gap in r²SCAN of a compound with moments on an open d shell can be several times too narrow."]}}